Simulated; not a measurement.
{"formula": "BaCoTeO5", "space_group": "C2/c", "property": "orbital make-up of the electronic states", "method": {"name": "r²SCAN+U (U = 2.3 eV on Co), with Löwdin's projections of the states", "program": "our DFT code", "known_error": "In our tests on eleven compounds of Cr to Ni, VASP's U, which acts on other orbitals than our DFT code's, gave the d states 1 to 9 points more of the valence edge, in one made the lowest empty state another band's, and moved the d states' centre up by up to 0.4 eV and the anion's p down by up to 0.6 in the five where those were compared, while another choice of orbitals often changes a share by 10 to 60% of itself."}, "notes": ["Our DFT code projects the states on free atoms' orbitals, made orthogonal by Löwdin's method, and our own script averages over energy, so counts and shares are approximate.", "A shell's centre is the mean energy of the middle 80% of its filled states, over all its element's atoms, and its marks are the means around their 10% and 90% points. Its count includes its share of the bonds, so a formally empty shell has one too.", "What a shell has below the lowest energy that is counted, as in the 2s bands of N, O and F, is left out, so its count can be short.", "Energies are from the valence-band top, and states are counted down to −12 eV, or −17 for Ba 5p and Te 5s. A shell may have gaps between its marks, so its centre is a mean and needn't be a level. Weight in a distant band can pull a mark far out, and the centre too.", "The U lowers the filled states of the shell that it acts on and raises the empty ones, so these figures depend on its size.", "The shares of the highest filled and the lowest empty state are means over any states that are degenerate with them. Those within 0.3 eV can differ, since a flatter band nearby can outweigh that state.", "The rest of the states lies in shells that aren't named, such as most elements' outer s, or in no orbital, as between the atoms. At the lowest empty state it is so large that the named shells are a poor description. Most metals' empty p shells aren't projected on, so their neighbours' counts and shares take in part of that weight.", "The empty d shell of Ba is projected on for the shares, and not for the counts.", "The d shell of Ba is wide enough to take in part of the neighbours' states, so its weight in the filled states can be too high.", "These states are calculated without spin–orbit coupling, which would split Ba 5p and Te 5p.", "The remaining notes are on the crystal's structure and ground state.", "In our tests on oxides, the gap in r²SCAN with a U missed measured ones by 0.5 eV on average, and was about as often too wide as too narrow.", "r²SCAN+U can choose the wrong magnetic order, or give one to a crystal that really has none."], "caution": "The crystal's structure or ground state is in some doubt; see the notes after the results.", "values": {"filled_shells": {"Ba 5p": {"electrons_per_atom": 5.9, "centre_eV": -10.54, "lower_mark_eV": -10.8, "upper_mark_eV": -8.6}, "Co 3d": {"electrons_per_atom": 7.2, "centre_eV": -2.71, "lower_mark_eV": -5.1, "upper_mark_eV": -0.4}, "Te 5s": {"electrons_per_atom": 0.7, "centre_eV": -10.22, "lower_mark_eV": -11.3, "upper_mark_eV": -6.5}, "Te 5p": {"electrons_per_atom": 1.2, "centre_eV": -6.03, "lower_mark_eV": -8.5, "upper_mark_eV": -3.6}, "O 2p": {"electrons_per_atom": 5.2, "centre_eV": -2.85, "lower_mark_eV": -6.7, "upper_mark_eV": -0.9}}, "shares_within_0.3_eV_of_the_valence_band_top_percent": {"Co 3d": 54, "O 2p": 43, "Ba 5d": 1, "the rest": 2}, "shares_within_0.3_eV_of_the_conduction_band_bottom_percent": {"O 2p": 32, "Te 5s": 23, "Co 3d": 5, "Ba 5d": 1, "the rest": 38}, "shares_of_the_highest_filled_state_percent": {"Co 3d": 50, "O 2p": 48, "the rest": 2}, "shares_of_the_lowest_empty_state_percent": {"O 2p": 30, "Te 5s": 22, "Co 3d": 3, "Ba 5d": 1, "the rest": 45}}, "structure": {"cell": {"a": 6.959, "b": 9.649, "c": 7.454, "beta": 112.23}, "sites": [["Ba", "4e", 0, 0.3367, 0.25], ["Co", "4e", 0, 0.6924, 0.25], ["Te", "4a", 0, 0, 0], ["O", "4e", 0, 0.0605, 0.25], ["O", "8f", 0.0912, 0.1843, 0.5873], ["O", "8f", 0.2154, 0.4389, 0.9225]], "relaxed_in": "r²SCAN+U (U = 2.3 eV on Co)", "starting_structure": "a calculated one from the Alexandria database"}, "ground_state": {"method": "r²SCAN+U", "program": "our DFT code", "energy_above_hull_meV_per_atom": 32, "magnetic_order": "antiferromagnetic"}, "notes_on_the_results": {"notes": ["The highest energy at which Ba 5p holds most of the states is −10.12 eV, with no empty range between that and the next filled states.", "The remaining notes are on the crystal's structure and ground state.", "The electrons with a U may settle in several states, and this is the lowest that a search found in this cell."]}, "run_times": {"this_property": ["Our DFT code, r²SCAN+U single point with density of states, 2 runs (32 atoms, 48 k-points, 432-point k-mesh for the density of states, spin-polarised): 3.3 to 6.5 min each on 16 vCPUs (AMD EPYC).", "Of these, the runs added for the analysis of the shells (methods run: r²SCAN+U) used 1.7 vCPU-hours.", "Of these, the runs added for the analysis of the band edges (methods run: r²SCAN+U) used 53 vCPU-minutes.", "A calculation may also rest on runs that weren't added for it."]}}